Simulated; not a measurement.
{"series": "Be on La's site in different crystals", "what_changes": "the host, in order of its band gap", "about": "These values are gathered from the members' own records, and the series may have further members that aren't given here. A pair of members is compared in the methods that have both. The methods disagree on it if two put it in opposite orders, each by more than any stated margin, and it's otherwise too close to tell if one is within that margin. Signs are counted likewise. A percentage is null where the mean size is within the margin. Agreement between methods doesn't show that they're right.", "quantities": [{"quantity": "the acceptor level, at which it turns negative, in eV above the valence-band top", "methods_and_checks": ["Each member is one guest atom in a supercell at one k-point, corrected for the cell's size, and usually by a larger cell in r²SCAN, which in narrow gaps has four. With VASP its structures were searched for in PBEsol and relaxed in r²SCAN, with rVV10 where that is named. The hybrids HSE06 and DD-RSH-CAM, in our DFT code, start mainly from those and from each other's, and r²SCAN's levels are set against HSE06's band edges, so the three aren't independent. Spin–orbit coupling is left out. Where an element has several sites, members may be on different ones. A value that isn't settled is left out, and the members' own records have further doubts. On 104 measured levels r²SCAN was 14% of the gap off on average, which passed our mark. It missed on 3d metals on a site and in Ge. On 105 measured levels HSE06 was 13% of the gap off on average, which passed our mark. It missed on 3d metals on a site, on interstitials and in Ge. On 98 measured levels DD-RSH-CAM was 16% of the gap off on average, which passed our mark. It missed on 3d metals on a site, on interstitials, in Ge, on single acceptors, on interstitial hydrogen and on 3d metals. The tests of the method as it's run here weren't blind: the calculation, and our rules for which values count, were refined after results on those cases had been seen, though nothing was fitted to them. In earlier blind tests against measurement, all three passed our mark on hydrogen and missed it on single donors, and r²SCAN passed it on 3d metals and missed it on single acceptors. A level in the gap is never negative, so the tally of signs says nothing here."], "members": [{"member": "La2O3 (Ia-3)", "note": "It rests on a trapped carrier's orbital in r²SCAN. It isn't settled in HSE06. It has no larger supercell.", "r²SCAN": 1.05, "DD-RSH-CAM": 2.13}, {"member": "La2O3 (P-3m1)", "note": "It is (+1/−1) in each method. It has no larger supercell.", "r²SCAN": 1.3, "HSE06": 1.41, "DD-RSH-CAM": 2.18}, {"member": "LaAlO3 (R-3c)", "note": "It is (+1/−1) in HSE06. It rests on a trapped carrier's orbital in r²SCAN. It has no larger supercell.", "r²SCAN": 0.91, "HSE06": 0.65, "DD-RSH-CAM": 1.45}], "agreement": {"margin": 0.05, "all methods": {"on_each_member's_sign": {"agree": 3, "disagree": 0}, "on_each_pair's_order": {"agree": 2, "disagree": 0, "too_close_to_tell": 1}}, "DD-RSH-CAM against r²SCAN": {"on_each_member's_sign": {"agree": 3, "disagree": 0}, "on_each_pair's_order": {"agree": 2, "disagree": 0, "too_close_to_tell": 1}, "mean_difference": 0.833, "mean_absolute_difference_as_percent_of_the_mean_size": 76.7, "mean_absolute_difference_in_changes_between_members_as_percent_of_their_mean_size": 138.5}, "HSE06 against r²SCAN": {"on_each_member's_sign": {"agree": 2, "disagree": 0}, "on_each_pair's_order": {"agree": 1, "disagree": 0}, "mean_difference": -0.075, "mean_absolute_difference_as_percent_of_the_mean_size": 16.7, "mean_absolute_difference_in_changes_between_members_as_percent_of_their_mean_size": 94.9}}}, {"quantity": "formation energy from the elements at 0 K, with the Fermi level in mid-gap, in eV", "methods_and_checks": ["The guest comes from its element at 0 K, and any atom that it replaces returns to its own, so no compound limits their chemical potentials. The Fermi level is in the middle of HSE06's gap, and each method has its own lowest charge there. The elements have r²SCAN's structures and magnetic orders in each method, but for weak moments and moves worth under 0.05 eV, and any change that r²SCAN found in a larger supercell is added in each. Unless it's noted otherwise, the r²SCAN and rev-vdW-DF2 values are VASP's, shifted by our DFT code's difference from it on single points in r²SCAN. The HSE06 value comes from the same code and supercells as its levels, with no dispersion forces. The rev-vdW-DF2 value comes from single points in VASP on r²SCAN's structures and spins, at each charge within 0.5 eV of the lowest in r²SCAN. HSE06's and rev-vdW-DF2's formation energies haven't been checked against measurements."], "members": [{"member": "La2O3 (Ia-3)", "note": "HSE06's value rests on elemental La, and a hybrid is poorly suited to a metal with partly filled d bands. It has no larger supercell.", "r²SCAN": 4.91, "HSE06": 4.79, "rev-vdW-DF2": 4.6}, {"member": "La2O3 (P-3m1)", "note": "HSE06's value rests on elemental La, and a hybrid is poorly suited to a metal with partly filled d bands. It has no larger supercell.", "r²SCAN": 4.16, "HSE06": 4.05, "rev-vdW-DF2": 3.88}, {"member": "LaAlO3 (R-3c)", "note": "HSE06's value rests on elemental La, and a hybrid is poorly suited to a metal with partly filled d bands. It has no larger supercell.", "r²SCAN": 5.44, "HSE06": 5.1, "rev-vdW-DF2": 5.15}], "agreement": {"margin": 0.1, "all methods": {"on_each_member's_sign": {"agree": 3, "disagree": 0}, "on_each_pair's_order": {"agree": 3, "disagree": 0}}, "HSE06 against r²SCAN": {"on_each_member's_sign": {"agree": 3, "disagree": 0}, "on_each_pair's_order": {"agree": 3, "disagree": 0}, "mean_difference": -0.19, "mean_absolute_difference_as_percent_of_the_mean_size": 3.9, "mean_absolute_difference_in_changes_between_members_as_percent_of_their_mean_size": 18.0}, "rev-vdW-DF2 against r²SCAN": {"on_each_member's_sign": {"agree": 3, "disagree": 0}, "on_each_pair's_order": {"agree": 3, "disagree": 0}, "mean_difference": -0.293, "mean_absolute_difference_as_percent_of_the_mean_size": 6.1, "mean_absolute_difference_in_changes_between_members_as_percent_of_their_mean_size": 2.3}}}, {"quantity": "the donor level, at which it stops being positive, in eV below the conduction-band bottom", "methods_and_checks": ["Each member is one guest atom in a supercell at one k-point, corrected for the cell's size, and usually by a larger cell in r²SCAN, which in narrow gaps has four. With VASP its structures were searched for in PBEsol and relaxed in r²SCAN, with rVV10 where that is named. The hybrids HSE06 and DD-RSH-CAM, in our DFT code, start mainly from those and from each other's, and r²SCAN's levels are set against HSE06's band edges, so the three aren't independent. Spin–orbit coupling is left out. Where an element has several sites, members may be on different ones. A value that isn't settled is left out, and the members' own records have further doubts. On 104 measured levels r²SCAN was 14% of the gap off on average, which passed our mark. It missed on 3d metals on a site and in Ge. On 105 measured levels HSE06 was 13% of the gap off on average, which passed our mark. It missed on 3d metals on a site, on interstitials and in Ge. On 98 measured levels DD-RSH-CAM was 16% of the gap off on average, which passed our mark. It missed on 3d metals on a site, on interstitials, in Ge, on single acceptors, on interstitial hydrogen and on 3d metals. The tests of the method as it's run here weren't blind: the calculation, and our rules for which values count, were refined after results on those cases had been seen, though nothing was fitted to them. In earlier blind tests against measurement, all three passed our mark on hydrogen and missed it on single donors, and r²SCAN passed it on 3d metals and missed it on single acceptors. A level in the gap is never negative, so the tally of signs says nothing here."], "members": [{"member": "La2O3 (P-3m1)", "note": "It is (+1/−1) in each method. It has no larger supercell.", "r²SCAN": 3.98, "HSE06": 3.82, "DD-RSH-CAM": 4.05}, {"member": "LaAlO3 (R-3c)", "note": "It is (+1/−1) in HSE06. It isn't settled in r²SCAN. It has no larger supercell.", "HSE06": 4.82, "DD-RSH-CAM": 5.12}], "agreement": {"margin": 0.05, "all methods": {"on_each_member's_sign": {"agree": 2, "disagree": 0}, "on_each_pair's_order": {"agree": 1, "disagree": 0}}, "DD-RSH-CAM against HSE06": {"on_each_member's_sign": {"agree": 2, "disagree": 0}, "on_each_pair's_order": {"agree": 1, "disagree": 0}, "mean_difference": 0.265, "mean_absolute_difference_as_percent_of_the_mean_size": 6.1, "mean_absolute_difference_in_changes_between_members_as_percent_of_their_mean_size": 7.0}}}]}